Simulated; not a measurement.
{"formula": "Sn3VBr8", "space_group": "R-3m", "property": "refractive index and optical absorption", "method": {"name": "r²SCAN+U+rVV10 by independent particles, moved to HSE06's gap, without excitons, local fields, phonons or spin–orbit coupling", "program": "dft", "known_error": "We have no test on magnets, and in our tests on 54 other crystals with direct gaps over 1.2 eV, it missed the refractive index measured below the gap by 3% on average."}, "notes": ["In a magnet one shift for all transitions is crude, and those within an ion's own shell, which colour many such crystals, are missing. Local fields would lower the index and the absorption most for light polarised perpendicular to its layers. In our tests on four layered semiconductors, that index less the one within the layers was 0.2 to 0.6 too high, so a large birefringence may be half the real one, and a small one many times too small or of the wrong sign.", "Spin–orbit coupling, which is left out, narrows the band gap by an estimated 0.05 eV, and may move the onsets by as much.", "The onsets share the error of HSE06's gap. In our tests on 44 magnetic insulators of 3d metals, HSE06 missed the measured gap, mostly an edge of absorption, by 0.7 eV on average, and was usually too wide.", "The remaining notes are on the crystal's structure and ground state.", "In our tests on five chlorides and bromides, the gap in r²SCAN with a U was up to 1.5 eV too narrow.", "r²SCAN+U+rVV10 can choose the wrong magnetic order, or give one to a crystal that really has none."], "caution": "Some of these results are doubtful; see the notes after them.", "structure": {"cell": {"a": 8.4, "c": 18.975}, "sites": [["Sn", "9d", 0.5, 0, 0.5], ["V", "3b", 0, 0, 0.5], ["Br", "6c", 0, 0, 0.2562], ["Br", "18h", 0.1505, 0.8495, 0.5825]], "relaxed_in": "r²SCAN+U+rVV10 (U = 1 eV on V)", "starting_structure": "a calculated one from the Alexandria database"}, "values": {"refractive_index_at_long_wavelengths": 2.22, "electronic_permittivity": 4.95, "refractive_index_at_589_nm": 2.35, "refractive_index_at_589_nm_by_polarisation": {"across c": 2.39, "along c": 2.27}, "birefringence_at_long_wavelengths": 0.103, "birefringence_at_589_nm": 0.115, "abbe_number": null, "onset_of_direct_absorption_at_1_per_μm_eV": 3.08, "onset_above_band_gap_eV": 0.46, "onset_of_direct_absorption_at_10_per_μm_eV": 3.67, "direct_absorption_at_589_nm_per_μm": 0, "efficiency_of_an_ideal_solar_cell_0.5_μm_thick_by_direct_absorption_percent": 5.1}, "ground_state": {"method": "r²SCAN+U+rVV10", "program": "dft", "energy_above_hull_meV_per_atom": 57, "magnetic_order": "antiferromagnetic"}, "notes_on_the_results": {"notes": ["Every transition is moved up by 0.58 eV, which makes the least direct gap 2.62 eV, as in HSE06. That is also its band gap.", "The transition across r²SCAN+U+rVV10's least direct gap is weak: its Kane energy 2|p|²/m is 0.13 eV, as a mean over polarisations (0.00 across c and 0.38 along c). The first transition at that point whose mean Kane energy is 1 eV or more lies 1.02 eV higher.", "Direct absorption that is under 1 per μm, but can still matter in a thick piece, begins at the least direct gap of 2.62 eV.", "Some polarisation reaches 1 per μm at 2.78 eV, and at 3.26 eV all of them do, a spread of 0.48 eV. By axis, it is first reached at 3.26 eV across c and 2.78 eV along c.", "Up to 10 eV, the mean ε₂, smoothed by 0.1 eV, has a peak of 8.6 at 5.6 eV.", "The mean index rises by 0.1119 from 656 to 486 nm, for an Abbe number of 12.1, which doesn't count, since the crystal absorbs at or near those wavelengths.", "Sunlight (AM1.5G) offers 4.8 mA/cm² above the band gap of 2.62 eV, of which a film 500 nm thick on a mirror, with no reflection at its front, absorbs 2.4. With only the radiative loss of a perfect absorber with that gap, a film's efficiency would be 5.1%.", "The order of its spins splits polarisations that the given structure makes alike, so the spread of the onsets is unsure, and the birefringence may owe something to that order.", "The remaining notes are on the crystal's structure and ground state.", "The spins lie 8.0 Å or more apart and hardly couple, so they would be paramagnetic at all but the lowest temperatures."]}, "run_times": {"this_property": ["HSE06 single point with band energies (24 atoms, 12 k-points, bands at 6 k-points, spin-polarised): 49 s on 32 vCPUs (AMD EPYC).", "r²SCAN+U+rVV10 single point with independent-particle optics (24 atoms, 64 k-points, 254 bands, k·p interpolation between the k-points, spin-polarised): 1.9 min on 16 vCPUs (AMD EPYC).", "r²SCAN+U+rVV10 single point with independent-particle optics (24 atoms, 64 k-points, 1 k-point for the optics, 57 empty bands, spin-polarised): 2.5 min on 16 vCPUs (Intel Xeon).", "Together these used 97 vCPU-minutes."]}}